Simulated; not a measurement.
{"formula": "Zr2TaGe2", "space_group": "P4/mbm", "property": "Bader charges", "method": {"name": "r²SCAN, with Bader's analysis of the density", "program": "our DFT code", "known_error": "In our tests on over 100 crystals, our DFT code's and VASP's mean charges of an element differed by 0.01 e in the median, and by about 0.3 e at most, in perchlorates, where our DFT code's match a calculation with all the electrons."}, "notes": ["A Bader charge is not an oxidation state: in a salt it's usually smaller, and in an alloy it also counts how the atoms share the space.", "Our own script averages the atoms' charges, and gives any maximum of the density on a bond between two like atoms of a non-metal or metalloid to those atoms.", "Electrons between the atoms, as in an electride, count as an atom's unless the density has a maximum there.", "The values leave out spin–orbit coupling."], "values": {"mean_charges_e": {"Zr": 1.37, "Ta": 0.22, "Ge": -1.48}, "mean_basin_volumes_Å3": {"Zr": 14.8, "Ta": 20.8, "Ge": 20.8}}, "structure": {"cell": {"a": 6.967, "c": 3.783}, "sites": [["Zr", "4g", 0.1731, 0.6731, 0], ["Ta", "2b", 0, 0, 0.5], ["Ge", "4h", 0.3696, 0.8696, 0.5]], "relaxed_in": "r²SCAN", "starting_structure": "a calculated one from the Alexandria database"}, "ground_state": {"method": "r²SCAN", "program": "our DFT code", "energy_above_hull_meV_per_atom": 19, "magnetic_order": "none"}, "run_times": {"this_property": ["Our DFT code, r²SCAN single point with Bader charges (10 atoms, 450 k-points): 35 s on 4 vCPUs (AMD EPYC)."]}}